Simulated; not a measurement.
{"formula": "Pb2NiNpO8", "space_group": "Cmmm", "property": "refractive index and optical absorption", "method": {"name": "r²SCAN+U by independent particles, moved to HSE06's gap, without excitons, local fields, phonons or spin–orbit coupling", "program": "dft", "known_error": "We have no test on magnets, and in our tests on 54 other crystals with direct gaps over 1.2 eV, it missed the refractive index measured below the gap by 3% on average."}, "notes": ["Spin–orbit coupling, which is left out, splits a partly filled f shell, and may change the gap and this spectrum markedly.", "The onsets share the error of HSE06's gap. We have no test on such magnets, and in our tests on four magnetic dioxides of actinides HSE06 missed the measured gap by 0.3 eV on average.", "The remaining notes are on the crystal's structure and ground state.", "A partly filled 5f shell has several states in r²SCAN, and a calculation can end in one that is up to 0.1 eV per atom above the lowest, with another gap and another ranking of the magnetic orders.", "The ground state's moments on neptunium are the spins alone, without the orbital moments that spin–orbit coupling brings. The real moments on neptunium, and their order, may be quite different, or they may vanish.", "r²SCAN puts the filled 5f levels of neptunium too high and the empty ones too low, so the real gap may be much wider than r²SCAN's, as it was by 1.5 to 2 eV in our tests of three dioxides.", "With spin–orbit coupling a gap in r²SCAN+U is usually too narrow, so it needn't be nearer the real one than the gap without.", "r²SCAN+U can choose the wrong magnetic order, or give one to a crystal that really has none."], "caution": "Some of these results are doubtful; see the notes after them.", "values": {"refractive_index_at_long_wavelengths": 2.28, "electronic_permittivity": 5.2, "refractive_index_at_589_nm": 2.4, "refractive_index_at_589_nm_by_polarisation": {"along a": 2.37, "along b": 2.29, "along c": 2.52}, "birefringence_at_long_wavelengths": 0.208, "birefringence_at_589_nm": 0.228, "abbe_number": null, "onset_of_direct_absorption_at_1_per_μm_eV": 3.07, "onset_above_band_gap_eV": 0.59, "onset_of_direct_absorption_at_10_per_μm_eV": 3.52, "direct_absorption_at_589_nm_per_μm": 0, "efficiency_of_an_ideal_solar_cell_0.5_μm_thick_by_direct_absorption_percent": 4.0}, "structure": {"cell": {"a": 7.049, "b": 7.078, "c": 6.459}, "sites": [["Pb", "4k", 0, 0, 0.2408], ["Ni", "2b", 0.5, 0, 0], ["Np", "2c", 0.5, 0, 0.5], ["O", "4g", 0.2054, 0, 0], ["O", "4h", 0.1935, 0, 0.5], ["O", "8n", 0, 0.3158, 0.261]], "relaxed_in": "r²SCAN+U (U = 2.4 eV on Ni)", "starting_structure": "a calculated one from the Alexandria database"}, "ground_state": {"method": "r²SCAN+U", "program": "dft", "energy_above_hull_meV_per_atom": 46, "magnetic_order": "antiferromagnetic"}, "notes_on_the_results": {"notes": ["Every transition is moved up by 1.22 eV, which makes the least direct gap 2.63 eV, as in HSE06. The band gap in HSE06 is 2.48 eV, and without phonons nothing is absorbed between the two.", "The transition across r²SCAN+U's least direct gap is forbidden or nearly so: its Kane energy 2|p|²/m is under 0.01 eV. The first transition at that point whose mean Kane energy is 1 eV or more lies 2.74 eV higher.", "Direct absorption that is under 1 per μm, but can still matter in a thick piece, begins at the least direct gap of 2.63 eV.", "Some polarisation reaches 1 per μm at 2.98 eV, and at 3.21 eV all of them do, a spread of 0.22 eV. By axis, it is first reached at 2.98 eV along a, 3.20 eV along b and 3.13 eV along c.", "Up to 10 eV, the mean ε₂, smoothed by 0.1 eV, has a peak of 6.6 at 5.7 eV.", "The mean index rises by 0.1071 from 656 to 486 nm, for an Abbe number of 13.0, which doesn't count, since the crystal absorbs at or near those wavelengths.", "Sunlight (AM1.5G) offers 6.5 mA/cm² above the band gap of 2.48 eV, of which a film 500 nm thick on a mirror, with no reflection at its front, absorbs 2.0 by direct transitions. With only the radiative loss of a perfect absorber with that gap, a film's efficiency would be 4.0%.", "In a magnet one shift for all transitions is crude, and those within an ion's own shell, which colour many such crystals, are missing. With Pb and Np, spin–orbit coupling could lower the edge by anything from almost nothing to about 1.2 eV, and no value from this spectrum is corrected for that. If p, d or f levels of Pb and Np form a band edge, spin–orbit coupling mixes them, which can brighten a weak or forbidden transition, though not one that parity forbids, and can shrink the spread between polarisations. r²SCAN+U misplaces the f levels of Np, so the transitions from or to them are unreliable.", "The order of its spins splits polarisations that the given structure makes alike, so the spread of the onsets is unsure, and the birefringence may owe something to that order."]}, "run_times": {"this_property": ["HSE06 single point with band energies, 2 runs (24 atoms, 30 k-points, bands at 9 k-points, spin-polarised): 8.3 to 9.5 min each on 16 vCPUs (Intel Xeon).", "PBEsol+U single point, 2 runs (24 atoms, 8 k-points, spin-polarised): 24 to 29 s each on 4 vCPUs (Intel Xeon).", "PBEsol+U search for the lowest filling of the orbitals (24 atoms, 8 k-points, spin-polarised, light settings): 1.9 min on 4 vCPUs (Intel Xeon).", "r²SCAN+U single point with independent-particle optics, 2 runs (24 atoms, 128 k-points, spin-polarised): 75 s (1 k-point for the optics, 65 empty bands) and 22 min (104 empty bands, k·p interpolation between the k-points) on 16 vCPUs.", "Together these used 11 vCPU-hours."]}}